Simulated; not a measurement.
{"formula": "Mg3Ag12In", "space_group": "P4/mmm", "property": "optical response and colour of a metal", "method": {"name": "r²SCAN", "program": "dft", "known_error": "In our tests on 21 metals, its reflectance near 633 nm missed the measured one by 4 percentage points in the median, but by 19 to 28 in copper, TiN and AuAl₂, and in an earlier test by 38 in VN."}, "notes": ["The spectrum is that of independent particles, without local fields or spin–orbit coupling. The free electrons' damping isn't calculated, but taken as 0.1 eV. The transitions between bands are smeared by 0.1 eV, and their lifetimes, which would smooth peaks and dips, are left out.", "A reflectance is a flat surface's at normal incidence, and the colour is that of its mirror reflection in daylight. They and ε are means over polarisations. The film is free-standing and has that mean ε, and the sunlight is AM1.5G. The sphere is far smaller than the wavelength, and a value for a range is a mean over photon energy. The dip is the lowest clear local minimum from 390 to 750 nm, and its place is only rough.", "r²SCAN puts the filled d bands of Ag too high, so any transitions from them begin too low, in a true metal by some tenths of an eV.", "The lowest plasmon is taken as the first energy at which ε₁ rises through zero with an ε₂ under 2, or under 5 if that zero is sharp. The strongest peak of energy loss can lie far higher."], "structure": {"cell": {"a": 4.149, "c": 16.447}, "sites": [["Mg", "1a", 0, 0, 0], ["Mg", "2g", 0, 0, 0.247], ["Ag", "1c", 0.5, 0.5, 0], ["Ag", "1d", 0.5, 0.5, 0.5], ["Ag", "2h", 0.5, 0.5, 0.2473], ["Ag", "4i", 0, 0.5, 0.1233], ["Ag", "4i", 0, 0.5, 0.3711], ["In", "1b", 0, 0, 0.5]], "relaxed_in": "r²SCAN", "starting_structure": "a calculated one from the Alexandria database"}, "values": {"unscreened_plasma_energy_of_free_electrons_eV": 7.72, "least_unscreened_plasma_energy_over_polarisations_eV": 7.2, "polarisation_of_plasmon_and_onset": "none, as they are those of the mean ε", "lowest_plasmon_eV": 7.33, "interband_onset_eV": null, "reflectance_percent": {"450 nm": 58, "550 nm": 74, "633 nm": 91, "650 nm": 92}, "permittivity_at_633_nm": {"ε1": -15, "ε2": 3.0}, "dip_in_reflectance": {"wavelength_nm": 460, "reflectance_percent": 58}, "interband_ε2": {"0.5 eV": 67, "0.75 eV": 18, "1 eV": 7.0, "1.25 eV": 3.5, "1.5 eV": 2.2, "2 eV": 2.4, "3 eV": 6.0, "5 eV": 3.2}, "plasmonic_quality_−ε1/ε2_at_633_nm": 4.9, "colour_CIELAB": {"L*": 90, "a*": 7, "b*": 13, "C*": 15}, "sunlight_absorbed_by_an_opaque_piece_percent": 14, "daylight_through_a_10_nm_film_percent": 51, "width_of_hyperbolic_range_eV": 0.0, "absorption_of_a_small_sphere_in_water_um2_per_um3": {"400 to 700 nm": 26, "700 to 1350 nm": 0.62}, "mean_interband_ε2_from_800_to_2500_nm": 14}, "ground_state": {"method": "r²SCAN", "program": "dft", "energy_above_hull_meV_per_atom": 5, "magnetic_order": "none"}, "notes_on_the_results": {"notes": ["The free electrons' plasma energy is 7.72 eV (8.0 across c and 7.2 along c). With the transitions between bands, the lowest plasmon lies at 7.33 eV, where the mean ε₁ rises through zero and ε₂, with the free electrons' part, is 1.9. By axis, the lowest plasmons are: 7.29 eV across c and 7.39 eV along c.", "Up to 8 eV, the mean ε₂ of the transitions between bands has a local peak of 7.6 at 2.8 eV. It is already over 1 at 0.3 eV, the lowest energy that is looked at, so no onset is given. A clear window, in which it stays under 1 just above the plasmon, is looked for only where the plasmon lies under 5 eV.", "The absorption of a small sphere of it in water has no strong, clear peak between 0.5 and 5 eV, but rises to 122 μm² per μm³ by 5 eV. The sphere's plasmon needs ε₁ near −3.5 and a small ε₂.", "From 7.30 eV to 7.38 eV, ε₁ is negative for one polarisation and positive for another. But to count as hyperbolic it has to be larger in size than ε₂ in both, and no such range is 0.05 eV wide. Within that stretch it comes nearest at 7.34 eV, where ε is 0.03 + 2.0i across c and −0.03 + 1.9i along c."]}, "run_times": {"this_property": ["r²SCAN single point with independent-particle optics (16 atoms, 256 k-points, 128-point k-mesh for the optics, 225 bands, k·p interpolation between the k-points): 2.4 min on 4 vCPUs (Intel Xeon)."]}}